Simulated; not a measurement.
{"formula": "Mo3Pt2N", "space_group": "P4_132", "property": "orbital make-up of the electronic states", "method": {"name": "r²SCAN, with Löwdin's projections of the states", "program": "our DFT code", "known_error": "In our tests on 61 crystals, our DFT code and VASP agreed within 0.05 eV on a centre and 1 point on a share nine times in ten, but another choice of orbitals often changes a share by 10 to 60% of itself, and typically moves a centre by 0.1 eV, or by 0.3 for an early metal's d and 0.7 for a metal's p."}, "notes": ["Our DFT code projects the states on free atoms' orbitals, made orthogonal by Löwdin's method, and our own script averages over energy, so counts and shares are approximate.", "A shell's centre is the mean energy of the middle 80% of its filled states, over all its element's atoms, and its marks are the means around their 10% and 90% points. Its count includes its share of the bonds, so a formally empty shell has one too.", "What a shell has below the lowest energy that is counted, as in the 2s bands of N, O and F, is left out, so its count can be short.", "Energies are from the Fermi level, and states are counted down to −12 eV. A shell may have gaps between its marks, so its centre is a mean and needn't be a level. Weight in a distant band can pull a mark far out, and the centre too.", "Densities of states are of both spins, and are converged to about 5%, except beside narrow peaks and in dips. Those at the Fermi level are averaged over about 0.1 eV, so beside a steep edge they take in its tail.", "The rest of the states lies in shells that aren't named, such as most elements' outer s, or in no orbital, as between the atoms. Most metals' empty p shells aren't projected on, so their neighbours' counts and shares take in part of that weight.", "These states are calculated without spin–orbit coupling, which would split Pt 5d."], "values": {"filled_shells": {"Mo 4d": {"electrons_per_atom": 5.0, "centre_eV": -3.14, "lower_mark_eV": -6.8, "upper_mark_eV": -0.6}, "Pt 5d": {"electrons_per_atom": 8.8, "centre_eV": -4.24, "lower_mark_eV": -6.3, "upper_mark_eV": -1.3}, "N 2p": {"electrons_per_atom": 4.0, "centre_eV": -6.07, "lower_mark_eV": -7.8, "upper_mark_eV": -2.9}}, "states_at_the_fermi_level_per_eV_per_atom": 0.22, "mean_states_per_eV_per_atom_in_ranges_from_the_fermi_level": {"−1.5 to 0 eV": 0.74, "−0.3 to 0 eV": 0.39, "0 to 0.3 eV": 0.42, "0 to 1.5 eV": 0.72}, "shares_at_the_fermi_level_percent": {"Mo 4d": 64, "Pt 5d": 24, "N 2p": 4, "the rest": 7}, "states_at_the_fermi_level_per_eV_per_atom_of_its_element": {"Mo 4d": 0.28, "Pt 5d": 0.16, "N 2p": 0.058}}, "structure": {"cell": {"a": 6.852}, "sites": [["Mo", "12d", 0.125, 0.2002, 0.4502], ["Pt", "8c", 0.0567, 0.0567, 0.0567], ["N", "4a", 0.375, 0.375, 0.375]], "relaxed_in": "r²SCAN", "starting_structure": "a calculated one from the Materials Project"}, "ground_state": {"method": "r²SCAN", "program": "our DFT code", "energy_above_hull_meV_per_atom": 3, "magnetic_order": "none"}, "notes_on_the_results": {"notes": ["Within 1.5 eV of the Fermi level the density of states, per eV and atom and averaged over about 0.1 eV, is highest (1.24) at +1.05 eV. Within 1.5 eV of the Fermi level it is lowest (0.20) at −0.05 eV.", "The remaining notes are on the crystal's structure and ground state.", "Spin–orbit coupling takes the ground state's density of states at the Fermi level from 0.22 to 0.26 per eV per atom."]}, "run_times": {"this_property": ["Our DFT code, r²SCAN single point with density of states (24 atoms, 5×5×5 k-mesh, 10×10×10 k-mesh for the density of states): 54 s on 16 vCPUs (AMD EPYC)."]}}